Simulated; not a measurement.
{"formula": "Sr2FeIrO6", "space_group": "C2/m", "property": "plasma frequency and Fermi velocity", "method": {"name": "r²SCAN+U (U = 2.5 eV on Fe)", "program": "The DFT code and BoltzTraP2 26.3.1", "known_error": "In our tests on 28 metals, its plasma frequencies missed the measured ones by 13% in the median and were mostly too high, most of all in the magnets Fe and FeSn, at 1.7 and 2.6 times the measured."}, "notes": ["BoltzTraP2 interpolated the bands from 2457 irreducible k-points. The sums over the Fermi surface are at 300 K, without spin–orbit coupling. The plasma frequency is Drude's, unscreened. All electrons are taken to have one mean free path λ, which isn't calculated. Correlations that make electrons heavier are left out.", "These figures depend on the U, and this method can leave a real Mott insulator metallic.", "These are the figures of the magnetic order that is given, and can change much with that order.", "The remaining notes are on the crystal's structure and ground state.", "The magnetic orders were compared without spin–orbit coupling, which is strong on Ir, and can change which is lowest.", "r²SCAN+U can choose the wrong magnetic order, or give one to a crystal that really has none."], "caution": "The crystal's structure or ground state is in some doubt; see the notes after the results.", "structure": {"cell": {"a": 9.629, "b": 5.552, "c": 5.596, "beta": 125.49}, "sites": [["Sr", "4i", 0.2499, 0, 0.7483], ["Fe", "2a", 0, 0, 0], ["Ir", "2d", 0, 0.5, 0.5], ["O", "4i", 0.2526, 0, 0.2074], ["O", "8j", 0.0235, 0.2525, 0.2766]], "relaxed_in": "r²SCAN+U (U = 2.5 eV on Fe)", "starting_structure": "a calculated one from the Materials Project"}, "values": {"plasma_frequency_eV": 2.52, "rms_fermi_velocity_1e5_m_per_s": 3.62, "resistivity_times_mean_free_path_1e-16_ohm_m2": 29.4, "lowest_plasma_frequency_eV": 2.48, "highest_plasma_frequency_eV": 2.54, "resistivity_times_mean_free_path_along_best_axis_1e-16_ohm_m2": 29.2, "resistivity_times_mean_free_path_along_worst_axis_1e-16_ohm_m2": 29.8, "spin_polarisation_of_current_percent": -100}, "ground_state": {"method": "r²SCAN+U", "program": "dft", "energy_above_hull_meV_per_atom": 0, "magnetic_order": "ferromagnetic"}, "notes_on_the_results": {"notes": ["The plasma frequency is 2.54 eV along b, 2.53 at 15° from c and 2.48 at 15° from the normal to the bc plane, with a root mean square of 2.52.", "The resistivity times λ is 29.2 × 10⁻¹⁶ Ω m² along b, 29.3 at 16° from the normal to the ab plane and 29.8 at 16° from a, with a harmonic mean of 29.4.", "The mean plasma frequency is 0.00 eV for the majority spin and 2.52 eV for the minority spin, which add in squares. In these sums the two spins have 0.00 and 0.23 states per eV and atom. With one relaxation time, the current's spin polarisation is 100%, in favour of the minority spin.", "The remaining notes are on the crystal's structure and ground state.", "The crystal's relaxation began in space group P-1 with 10 atoms in the primitive cell, and ended within 0.03 Å of the higher symmetry of space group C2/m.", "The crystal comes out as a metal with its U, which suits insulators: a U favours moments, and an order of charges or orbitals that would open a gap can be missed."]}, "run_times": {"this_property": ["r²SCAN+U single point with band energies, 8 runs (10 atoms, 1,080 k-points, spin-polarised): from 34 s (bands at 320 k-points) to 78 s (bands at 819 k-points) on 16 vCPUs (AMD EPYC), summing to 6.5 min.", "BoltzTraP2, band interpolation and Boltzmann transport, 3 runs (10 atoms, 5 bands): from 5 s (365 irreducible k-points) to 26 s (2,457 irreducible k-points) on 4 vCPUs (AMD EPYC), summing to 38 s.", "Together these used 1.8 vCPU-hours."]}}